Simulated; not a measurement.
{"formula": "V2CoRhGe2", "space_group": "Pm", "property": "Bader charges", "method": {"name": "r²SCAN, with Bader's analysis of the density", "program": "our DFT code", "known_error": "In our tests on over 100 crystals, our DFT code's and VASP's mean charges of an element differed by 0.01 e in the median, and by about 0.3 e at most, in perchlorates, where our DFT code's match a calculation with all the electrons."}, "notes": ["Sites are numbered by element in the order of the structure's list, and are given only where an element's atoms differ by 0.05 e or more.", "A Bader charge is not an oxidation state: in a salt it's usually smaller, and in an alloy it also counts how the atoms share the space.", "Our own script averages the atoms' charges, and gives any maximum of the density on a bond between two like atoms of a non-metal or metalloid to those atoms.", "The remaining notes are on the crystal's structure and ground state.", "r²SCAN puts the magnetic metals Cr, Fe and Co too low in energy beside many of their compounds, so one that has been made can seem unstable, most of all where that element is among its competing phases.", "In an intermetallic compound, boride, carbide or silicide of a transition metal, the gap in r²SCAN can be too wide as well as too narrow."], "structure": {"cell": {"a": 6.893, "b": 3.957, "c": 13.185, "beta": 99.64}, "sites": [["V", "1a", 0, 0, 0], ["V", "1a", 0.2397, 0, 0.7494], ["V", "1a", 0.4867, 0, 0.4854], ["V", "1a", 0.7526, 0, 0.2478], ["V", "1b", 0.2335, 0.5, 0.2458], ["V", "1b", 0.4777, 0.5, 0.9927], ["V", "1b", 0.7378, 0.5, 0.7443], ["V", "1b", 0.9878, 0.5, 0.4855], ["Co", "1a", 0.055, 0, 0.1846], ["Co", "1a", 0.2983, 0, 0.9332], ["Co", "1a", 0.8037, 0, 0.4268], ["Co", "1b", 0.2998, 0.5, 0.4257], ["Rh", "1a", 0.5494, 0, 0.6791], ["Rh", "1b", 0.0508, 0.5, 0.6807], ["Rh", "1b", 0.5537, 0.5, 0.1825], ["Rh", "1b", 0.8023, 0.5, 0.9341], ["Ge", "1a", 0.1169, 0, 0.3683], ["Ge", "1a", 0.3556, 0, 0.1178], ["Ge", "1a", 0.6028, 0, 0.8714], ["Ge", "1a", 0.8604, 0, 0.6076], ["Ge", "1b", 0.122, 0.5, 0.8728], ["Ge", "1b", 0.3583, 0.5, 0.6071], ["Ge", "1b", 0.6167, 0.5, 0.3727], ["Ge", "1b", 0.8774, 0.5, 0.1245]], "relaxed_in": "r²SCAN", "starting_structure": "a calculated one from the Open Quantum Materials Database"}, "values": {"mean_charges_e": {"V": 1.2, "Co": -0.81, "Rh": -1.18, "Ge": -0.2}, "charges_of_unlike_sites_e": {"V1": 1.2, "V2": 1.22, "V3": 1.17, "V4": 1.2, "V5": 1.17, "V6": 1.19, "V7": 1.25, "V8": 1.17, "Ge1": -0.35, "Ge2": -0.19, "Ge3": -0.13, "Ge4": -0.11, "Ge5": -0.21, "Ge6": -0.1, "Ge7": -0.28, "Ge8": -0.2}, "mean_basin_volumes_Å3": {"V": 10.5, "Co": 14.1, "Rh": 19.3, "Ge": 17.1}}, "ground_state": {"method": "r²SCAN", "program": "our DFT code", "energy_above_hull_meV_per_atom": 38, "magnetic_order": "none"}, "run_times": {"this_property": ["Our DFT code, r²SCAN single point with Bader charges (24 atoms, 120 k-points): 68 s on 16 vCPUs (AMD EPYC)."]}}